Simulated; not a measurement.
{"formula": "CoSnO3", "space_group": "R3c", "property": "lattice thermal conductivity", "of": {"temperature_K": 300}, "method": {"name": "the phonons' Boltzmann equation with three-phonon, four-phonon and isotope scattering but none by spins, and wave-like tunnelling between branches, on forces from r²SCAN+U", "program": "The DFT code, phono3py 4.13 and FourPhonon 1.3, with our own scripts for the force constants", "known_error": "In our test of r²SCAN near 300 K on 44 crystals that are bonded in three dimensions, it lay typically 13% above single crystals' measured values and 50% above polycrystals', and one in ten was off by a factor of 2. None of those was a metal or a magnet, or held hydrogen."}, "notes": ["The conductivity is a mean over directions, for the perfect lattice as it is at 0 K, whether or not that survives to this temperature.", "The force constants were fitted to the forces in 142 randomly displaced supercells, with Born charges found by perturbation theory with PBEsol+U, on the crystal as relaxed in that, with a U of 3.32 eV on Co.", "The forces are those of the antiferromagnetic state that was calculated, at 0 K. Heat that the spins carry is left out, and so is their scattering of phonons. That scattering would lower the lattice's part, above all where the spins are disordered. In our test at 300 K, MnF₂, MnO and MnTe, and NiO and Fe₂O₃ with a U, came out at 0.7 to 1.4 times their measured conductivities, but Cr₂O₃ at 3.4 times.", "The strongest bonds set the cubic forces' share, which says little of a loosely held atom.", "The carriers' medians are weighted by the heat that each mode carries, and that of the free path needn't be the product of the other two. These medians follow whichever modes still carry the heat, so more scattering can raise them.", "Branches are counted from the lowest at each wavevector.", "The phonons' mesh has 1,089 wavevectors, and a listed mode's share of the heat is that of all its equivalent wavevectors together. The modes nearest Γ also stand for the longer waves that the mesh misses, so their shares, and those of the lowest frequencies, depend on the mesh.", "Tunnelling between branches is in the conductivity, and is left out of the shares of the heat and of the medians.", "The crystal is taken as perfectly ordered, and any mixing of its elements on one kind of site, as in a solid solution, would usually lower the conductivity, and greatly if their masses differ widely.", "The heat capacity and the diffusivity too are the vibrations' alone.", "Wavevectors q are in the reciprocal axes of the conventional cell.", "The values leave out spin–orbit coupling.", "The remaining notes are on the crystal's structure and ground state.", "In our tests on oxides, the gap in r²SCAN with a U missed measured ones by 0.5 eV on average, and was about as often too wide as too narrow.", "r²SCAN+U can choose the wrong magnetic order, or give one to a crystal that really has none."], "structure": {"cell": {"a": 5.285, "c": 13.996}, "sites": [["Co", "6a", 0, 0, 0], ["Sn", "6a", 0, 0, 0.2128], ["O", "18b", 0.0382, 0.3601, 0.2796]], "relaxed_in": "r²SCAN+U (U = 2.3 eV on Co)", "starting_structure": "a calculated one from the Alexandria database"}, "values": {"conductivity_W_per_m_K": 14, "conductivity_by_axis_W_per_m_K": {"a": 14, "b": 14, "c": 15}, "isotopically_pure_conductivity_W_per_m_K": 14, "conductivity_in_100_nm_grains_W_per_m_K": 7.4, "conductivity_by_axis_within_one_100_nm_grain_W_per_m_K": {"a": 7.3, "b": 7.3, "c": 7.6}, "frequency_below_which_heat_is_carried_in_100_nm_grains_cm-1": {"50%": 102, "90%": 226}, "percent_of_heat_by_the_lowest_three_branches_in_100_nm_grains": 68, "lattice_thermal_diffusivity_mm2_per_s": 4.9, "isochoric_heat_capacity_MJ_per_m3_K": 2.85, "heat_carriers": {"median_free_path_nm": 86, "median_speed_km_per_s": 3.4, "median_lifetime_ps": 21, "percent_of_heat_capacity_that_carries_half_the_heat": 0.6}, "frequency_below_which_heat_is_carried_cm-1": {"50%": 68, "90%": 188}, "percent_of_heat_by_frequency_cm-1": {"0 to 25": 8, "25 to 50": 26, "50 to 75": 21, "75 to 100": 15, "100 to 125": 9, "125 to 150": 6, "150 to 175": 3, "175 to 200": 3, "200 to 225": 3, "225 to 250": 1, "over 250": 4}, "percent_of_heat_by_branch": {"1": 26, "2": 28, "3": 29, "4": 3, "5": 2, "6": 2, "7 to 30": 11}, "modes_that_carry_the_most_heat": [{"branch": 3, "at": "q = (1/11, 0, 0)", "equivalent_wavevectors": 6, "frequency_cm-1": 46, "speed_km_per_s": 6.9, "lifetime_ps": 69, "percent_of_heat": 7.7}, {"branch": 2, "at": "q = (1/11, 0, 0)", "equivalent_wavevectors": 6, "frequency_cm-1": 24, "speed_km_per_s": 3.6, "lifetime_ps": 190, "percent_of_heat": 5.7}, {"branch": 3, "at": "q = (0, 0, 1/3)", "equivalent_wavevectors": 2, "frequency_cm-1": 50, "speed_km_per_s": 6.2, "lifetime_ps": 120, "percent_of_heat": 5.1}, {"branch": 1, "at": "q = (1/11, 0, 1/3)", "equivalent_wavevectors": 6, "frequency_cm-1": 36, "speed_km_per_s": 3.4, "lifetime_ps": 150, "percent_of_heat": 4.4}, {"branch": 1, "at": "q = (0, 1/11, 1/3)", "equivalent_wavevectors": 6, "frequency_cm-1": 36, "speed_km_per_s": 3.4, "lifetime_ps": 130, "percent_of_heat": 3.5}, {"branch": 1, "at": "q = (1/11, 0, 0)", "equivalent_wavevectors": 6, "frequency_cm-1": 24, "speed_km_per_s": 3.5, "lifetime_ps": 83, "percent_of_heat": 2.5}, {"branch": 3, "at": "q = (1/11, 0, 1/3)", "equivalent_wavevectors": 6, "frequency_cm-1": 68, "speed_km_per_s": 6.3, "lifetime_ps": 24, "percent_of_heat": 2.3}, {"branch": 3, "at": "q = (0, 1/11, 1/3)", "equivalent_wavevectors": 6, "frequency_cm-1": 68, "speed_km_per_s": 6.3, "lifetime_ps": 22, "percent_of_heat": 2.1}], "heat_capacity_weighted_anharmonic_linewidth_percent_of_frequency": 1.6, "cubic_forces_at_classical_thermal_displacements_percent_of_harmonic": 15, "four_phonon_percent_of_heat_carrying_phonons_scattering": 5, "tunnelling_percent_of_conductivity": 2}, "ground_state": {"method": "r²SCAN+U", "program": "dft", "energy_above_hull_meV_per_atom": 11, "magnetic_order": "antiferromagnetic"}, "notes_on_the_results": {"notes": ["The conductivity would be 5% higher without four-phonon scattering, and unchanged in the relaxation-time approximation.", "Our own correction for the longest sound waves, which phono3py's mesh samples poorly, gives 15% of the conductivity.", "The grains' walls are taken to scatter every phonon. The conductivity in grains includes 0.30 W/(m K) of tunnelling, which was calculated again with the walls' scattering added to the modes' widths. The values by axis within one grain include tunnelling.", "By the fitted force constants, the lowest optical mode at Γ is 145 cm⁻¹, moving the atoms mostly along c, with 67% of its kinetic energy on Co and 31% on Sn; and the lowest mode of the waves that double the cell, at q = (0, 1/2, 1), is 101 cm⁻¹, with 58% of its kinetic energy on Sn, 27% on Co and 15% on O. A mode can be low because its atoms are heavy, so these shares needn't show which atom is held most loosely.", "A separate calculation of its harmonic spectrum, by frozen waves, found no imaginary mode at its own wavevectors."]}, "run_times": {"this_property": ["Drawing of randomly displaced supercells: 1 s on 4 vCPUs (AMD EPYC).", "r²SCAN+U single point, 146 runs (spin-polarised): from 12 s (30 atoms, 18 k-points) to 48 s (50 atoms, 20 k-points) on 16 vCPUs, summing to 62 min.", "PBEsol+U single point, 6 runs (10 atoms, spin-polarised): from 9 s (4×4×4 k-mesh, light settings) to 31 s (8×8×8 k-mesh) on 4 vCPUs (AMD EPYC), summing to 97 s.", "PBEsol+U search for the lowest filling of the orbitals, 2 runs (10 atoms, 3×3×3 k-mesh, spin-polarised, light settings): 5 to 17 s each on 4 vCPUs (AMD EPYC).", "PBEsol+U relaxation (10 atoms, 108 k-points, spin-polarised, 6 steps): 27 s on 4 vCPUs (AMD EPYC).", "PBEsol+U relaxation (10 atoms, 196 k-points, spin-polarised, 2 steps): 9 s on 16 vCPUs (AMD EPYC).", "PBEsol+U single point with band energies (10 atoms, 7×7×7 k-mesh, bands at 175 k-points, spin-polarised): 17 s on 16 vCPUs (AMD EPYC).", "PBEsol+U single point with band energies (10 atoms, 7×7×7 k-mesh, bands at 10 k-points, spin-polarised): 21 s on 4 vCPUs (AMD EPYC).", "PBEsol+U DFPT permittivity and Born charges with their ground state (10 atoms, 6×6×6 k-mesh, further k-points of its own for the field's response, spin-polarised): 2.2 min on 16 vCPUs (AMD EPYC).", "phono3py and FourPhonon, phonon Boltzmann transport with three-phonon scattering and randomly sampled four-phonon processes, after a fit of force constants to given forces (10 atoms, 1,089 three-phonon q-points): 4.6 min on 16 vCPUs (AMD EPYC).", "Together these used 19 vCPU-hours."]}}